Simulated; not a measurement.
{"series": "MoCl5* + SiCl3* → MoCl4* + SiCl4*, on the clean faces of conductors", "what_changes": "the face", "about": "These values are gathered from the members' own records, and the series may have further members that aren't given here. A pair of members is compared in the methods that have both. The methods disagree on it if two put it in opposite orders, each by more than any stated margin, and it's otherwise too close to tell if one is within that margin. Signs are counted likewise. A percentage is null where the mean size is within the margin. Agreement between methods doesn't show that they're right.", "quantities": [{"quantity": "the reaction's energy, in eV", "methods_and_checks": ["Plane-wave PAW DFT. rev-vdW-DF2 made the structures and vibrations, from starts that learned potentials proposed, and r²SCAN+rVV10, optB88-vdW and RPBE are single points on those structures. optB88-vdW is close kin to rev-vdW-DF2, so their agreement shows little, and RPBE has no dispersion, so it binds large fragments too weakly. A star marks what is adsorbed. Each fragment is alone in its cell on a clean face, where a film that grows is crowded and rough. Energies are electronic, with no zero-point energy unless they say so. Against 9 binding energies of H, O and small molecules on Ru, Rh and Ir, derived from measurements, the mean absolute error was 0.33 eV (29% of the mean size) in rev-vdW-DF2, 0.49 (43%) in r²SCAN+rVV10, 0.33 (29%) in optB88-vdW and 0.29 (25%) in RPBE. In rev-vdW-DF2, all of them were too strong. RPBE's error is mostly that of NH₃ and two alkanes, which it binds too weakly or not at all. In rev-vdW-DF2, 7 differences between them of over 0.2 eV (0.61 on average) were 25% off, and 100% had the right sign. So rev-vdW-DF2 missed our pass mark (0.2 eV and 25%, with differences under 50% off and 85% right in sign). Trends between faces are barely tested. No measured case had a halogen, a precursor or a large ligand, or was on Mo or a compound. In all 26 whole reactions that were checked against tabulated enthalpies (of metal halides, carbonyls and RuO₄), all four methods put the way from the gaseous precursor to the film too far uphill, by a mean 1.6 to 1.9 eV a molecule (47% to 57% of the mean size). Their spread doesn't show this error, and how it's shared among the steps is unknown."], "members": [{"member": "Mo₃Si(110)", "note": "SiCl4* is taken as it lands from the gas, with no full bond from its Si to the slab. A form with one may be much lower, and may be the one in which it lands on another face.", "rev-vdW-DF2": 0.78, "r²SCAN+rVV10": 0.82, "optB88-vdW": 0.69, "RPBE": 0.48}, {"member": "Mo₅Si₃(110)", "note": "SiCl4* is taken as it lands from the gas, with no full bond from its Si to the slab. A form with one may be much lower, and may be the one in which it lands on another face. MoCl4* is 0.79 eV higher in rev-vdW-DF2 in the lowest pose found with no bond past the usual limit.", "rev-vdW-DF2": 0.49, "r²SCAN+rVV10": 0.4, "optB88-vdW": 0.39, "RPBE": -0.3}, {"member": "hexagonal MoSi₂(10-11)", "note": "SiCl4* is taken as it lands from the gas, with no full bond from its Si to the slab. A form with one may be much lower, and may be the one in which it lands on another face. MoCl5* moves an atom of the slab by 0.99 Å, so it doesn't simply lie on the face as that was cut. MoCl4* moves an atom of the slab by 0.96 Å, so it doesn't simply lie on the face as that was cut.", "rev-vdW-DF2": 0.21, "r²SCAN+rVV10": 0.34, "optB88-vdW": 0.2, "RPBE": -0.38}, {"member": "tetragonal MoSi₂(110)", "rev-vdW-DF2": -0.06, "r²SCAN+rVV10": -0.1, "optB88-vdW": -0.1, "RPBE": -0.02}, {"member": "tetragonal MoSi₂(112)", "note": "SiCl4* is taken as it lands from the gas, with no full bond from its Si to the slab. A form with one may be much lower, and may be the one in which it lands on another face.", "rev-vdW-DF2": 0.95, "r²SCAN+rVV10": 0.91, "optB88-vdW": 0.88, "RPBE": 0.65}], "agreement": {"margin": 0.05, "all methods but RPBE": {"on_each_member's_sign": {"agree": 5, "disagree": 0}, "on_each_pair's_order": {"agree": 10, "disagree": 0}}, "all methods": {"on_each_member's_sign": {"agree": 2, "disagree": 2, "too_close_to_tell": 1}, "on_each_pair's_order": {"agree": 8, "disagree": 2}}, "r²SCAN+rVV10 against rev-vdW-DF2": {"on_each_member's_sign": {"agree": 5, "disagree": 0}, "on_each_pair's_order": {"agree": 10, "disagree": 0}, "mean_difference": 0.0, "mean_absolute_difference_as_percent_of_the_mean_size": 13.7, "mean_absolute_difference_in_changes_between_members_as_percent_of_their_mean_size": 20.1}, "optB88-vdW against rev-vdW-DF2": {"on_each_member's_sign": {"agree": 5, "disagree": 0}, "on_each_pair's_order": {"agree": 10, "disagree": 0}, "mean_difference": -0.062, "mean_absolute_difference_as_percent_of_the_mean_size": 12.4, "mean_absolute_difference_in_changes_between_members_as_percent_of_their_mean_size": 8.9}, "RPBE against rev-vdW-DF2": {"on_each_member's_sign": {"agree": 2, "disagree": 2, "too_close_to_tell": 1}, "on_each_pair's_order": {"agree": 8, "disagree": 2}, "mean_difference": -0.388, "mean_absolute_difference_as_percent_of_the_mean_size": 81.1, "mean_absolute_difference_in_changes_between_members_as_percent_of_their_mean_size": 75.3}}}, {"quantity": "the barrier, as the rise from the reactants to the highest of them, the top and the products, in eV", "methods_and_checks": ["Plane-wave PAW DFT. rev-vdW-DF2 made the structures and vibrations, from starts that learned potentials proposed, and r²SCAN+rVV10, optB88-vdW and RPBE are single points on those structures. optB88-vdW is close kin to rev-vdW-DF2, so their agreement shows little, and RPBE has no dispersion, so it binds large fragments too weakly. A star marks what is adsorbed. Each fragment is alone in its cell on a clean face, where a film that grows is crowded and rough. Energies are electronic, with no zero-point energy unless they say so. Against 15 barriers of small molecules on Ru, Rh, Ir and NiAl, derived from measurements (three are those of functionals that match molecular beams, one of them RPBE), the mean absolute error was 0.41 eV (46% of the mean size) in rev-vdW-DF2, 0.50 (55%) in r²SCAN+rVV10, 0.35 (39%) in optB88-vdW and 0.16 (18%) in RPBE. On average rev-vdW-DF2 put the 7 from the gas 0.56 eV (77%) too low, the 5 splittings on the surface 0.29 eV (31%) too low and the 3 recombinations 0.28 eV (22%) too high. In rev-vdW-DF2, 29 differences between them of over 0.2 eV (0.87 on average) were 58% off, and 86% had the right sign. So rev-vdW-DF2 missed our pass mark (0.2 eV and 25%, with differences under 50% off and 85% right in sign). RPBE met it. Trends between faces are barely tested. No measured case had a halogen, a precursor or a large ligand, or was on Mo or a silicide. In all 26 whole reactions that were checked against tabulated enthalpies (of metal halides, carbonyls and RuO₄), all four methods put the way from the gaseous precursor to the film too far uphill, by a mean 1.6 to 1.9 eV a molecule (47% to 57% of the mean size). Their spread doesn't show this error, and how it's shared among the steps is unknown."], "members": [{"member": "Mo₃Si(110)", "note": "SiCl4* is taken as it lands from the gas, with no full bond from its Si to the slab. A form with one may be much lower, and may be the one in which it lands on another face. The minimum just after the top lies 0.53 eV below the products apart, so the way back from there is that much higher.", "rev-vdW-DF2": 0.78, "r²SCAN+rVV10": 0.82, "optB88-vdW": 0.69, "RPBE": 1.0}, {"member": "hexagonal MoSi₂(10-11)", "note": "Further bonds part past its top. SiCl4* is taken as it lands from the gas, with no full bond from its Si to the slab. A form with one may be much lower, and may be the one in which it lands on another face. MoCl5* moves an atom of the slab by 0.99 Å, so it doesn't simply lie on the face as that was cut. MoCl4* moves an atom of the slab by 0.96 Å, so it doesn't simply lie on the face as that was cut. The top moves an atom of the slab by 0.94 Å, so it doesn't simply lie on the face as that was cut.", "rev-vdW-DF2": 0.93, "r²SCAN+rVV10": 1.08, "optB88-vdW": 0.93, "RPBE": 1.07}, {"member": "tetragonal MoSi₂(110)", "rev-vdW-DF2": 0.8, "r²SCAN+rVV10": 0.78, "optB88-vdW": 0.7, "RPBE": 0.73}, {"member": "tetragonal MoSi₂(112)", "note": "Further bonds part past its top. SiCl4* is taken as it lands from the gas, with no full bond from its Si to the slab. A form with one may be much lower, and may be the one in which it lands on another face. ", "rev-vdW-DF2": 1.39, "r²SCAN+rVV10": 1.64, "optB88-vdW": 1.41, "RPBE": 1.76}], "agreement": {"margin": 0.05, "all methods but RPBE": {"on_each_member's_sign": {"agree": 4, "disagree": 0}, "on_each_pair's_order": {"agree": 5, "disagree": 0, "too_close_to_tell": 1}}, "all methods": {"on_each_member's_sign": {"agree": 4, "disagree": 0}, "on_each_pair's_order": {"agree": 5, "disagree": 0, "too_close_to_tell": 1}}, "r²SCAN+rVV10 against rev-vdW-DF2": {"on_each_member's_sign": {"agree": 4, "disagree": 0}, "on_each_pair's_order": {"agree": 5, "disagree": 0, "too_close_to_tell": 1}, "mean_difference": 0.105, "mean_absolute_difference_as_percent_of_the_mean_size": 11.8, "mean_absolute_difference_in_changes_between_members_as_percent_of_their_mean_size": 46.9}, "optB88-vdW against rev-vdW-DF2": {"on_each_member's_sign": {"agree": 4, "disagree": 0}, "on_each_pair's_order": {"agree": 5, "disagree": 0, "too_close_to_tell": 1}, "mean_difference": -0.0425, "mean_absolute_difference_as_percent_of_the_mean_size": 5.4, "mean_absolute_difference_in_changes_between_members_as_percent_of_their_mean_size": 23.0}, "RPBE against rev-vdW-DF2": {"on_each_member's_sign": {"agree": 4, "disagree": 0}, "on_each_pair's_order": {"agree": 5, "disagree": 0, "too_close_to_tell": 1}, "mean_difference": 0.165, "mean_absolute_difference_as_percent_of_the_mean_size": 20.5, "mean_absolute_difference_in_changes_between_members_as_percent_of_their_mean_size": 71.4}}}]}